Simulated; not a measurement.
{"formula": "VOSe", "space_group": "P3m1", "property": "plasma frequency and Fermi velocity", "method": {"name": "r²SCAN+rVV10", "program": "The DFT code and BoltzTraP2 26.3.1", "known_error": "In our tests on 28 metals, its plasma frequencies missed the measured ones by 13% in the median and were mostly too high, most of all in the magnets Fe and FeSn, at 1.7 and 2.6 times the measured."}, "notes": ["BoltzTraP2 interpolated the bands from 1325 irreducible k-points. The sums over the Fermi surface are at 300 K, without spin–orbit coupling. The plasma frequency is Drude's, unscreened. All electrons are taken to have one mean free path λ, which isn't calculated. Correlations that make electrons heavier are left out.", "These are the figures of the magnetic order that is given, and can change much with that order.", "The remaining notes are on the crystal's structure and ground state.", "Without a U, r²SCAN+rVV10 can turn an insulating oxide or halide with moments into a metal.", "r²SCAN+rVV10 can give a metal moments that are too large, or that the real one lacks, and can choose the wrong order."], "structure": {"cell": {"a": 3.14, "c": 5.467}, "sites": [["V", "1a", 0, 0, 0], ["O", "1b", "1/3", "2/3", 0.1269], ["Se", "1c", "2/3", "1/3", 0.6755]], "relaxed_in": "r²SCAN+rVV10", "starting_structure": "a calculated one from the Alexandria database"}, "values": {"plasma_frequency_eV": 2.65, "rms_fermi_velocity_1e5_m_per_s": 2.49, "resistivity_times_mean_free_path_1e-16_ohm_m2": 25.6, "lowest_plasma_frequency_eV": 0.94, "highest_plasma_frequency_eV": 3.17, "resistivity_times_mean_free_path_along_best_axis_1e-16_ohm_m2": 20.5, "resistivity_times_mean_free_path_along_worst_axis_1e-16_ohm_m2": 51.2, "spin_polarisation_of_current_percent": -10}, "ground_state": {"method": "r²SCAN+rVV10", "program": "dft", "energy_above_hull_meV_per_atom": 184, "magnetic_order": "ferromagnetic"}, "notes_on_the_results": {"notes": ["The plasma frequency is 3.17 eV in the ab plane and 0.94 along c, with a root mean square of 2.65.", "The resistivity times λ is 20.5 × 10⁻¹⁶ Ω m² in the ab plane and 51.2 along c, with a harmonic mean of 25.6.", "The mean plasma frequency is 1.77 eV for the majority spin and 1.97 eV for the minority spin, which add in squares. In these sums the two spins have 0.62 and 0.06 states per eV and atom, with root-mean-square velocities of 1.74 and 6.44 × 10⁵ m/s. With one relaxation time, the current's spin polarisation is 10%, in favour of the minority spin."]}, "run_times": {"this_property": ["r²SCAN+rVV10 single point with band energies, 5 runs (3 atoms, 5,184 k-points, spin-polarised): from 13 s (bands at 202 k-points) to 18 s (bands at 320 k-points) on 16 vCPUs (AMD EPYC), summing to 79 s.", "BoltzTraP2, band interpolation and Boltzmann transport, 3 runs (3 atoms, 5 bands): from 14 s (202 irreducible k-points) to 24 s (1,325 irreducible k-points) on 4 vCPUs (Intel Xeon), summing to 54 s.", "Together these used 25 vCPU-minutes."]}}